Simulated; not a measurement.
{"formula": "Tm4Os7Ge6", "space_group": "Im-3m", "property": "plasma frequency and Fermi velocity", "method": {"name": "r²SCAN", "program": "Our DFT code and BoltzTraP2 26.3.1", "known_error": "In our tests on 28 metals, its plasma frequencies missed the measured ones by 13% in the median and were mostly too high, most of all in the magnets Fe and FeSn, at 1.7 and 2.6 times the measured."}, "notes": ["BoltzTraP2 interpolated the bands from 195 irreducible k-points. The sums over the Fermi surface are at 300 K, without spin–orbit coupling. The plasma frequency is Drude's, unscreened. All electrons are taken to have one mean free path λ, which isn't calculated. Correlations that make electrons heavier are left out.", "These are the figures of the magnetic order that is given, and can change much with that order.", "The remaining notes are on the crystal's structure and ground state.", "Tm is calculated as trivalent, with its 4f electrons held in the core, so their moment and levels are left out. Its PAW file is pslibrary's, regenerated with an added f projector that was set by agreement with VASP.", "The ground state's values with spin–orbit coupling are our DFT code's without it, plus the changes that VASP finds in r²SCAN, since our DFT code can't add it with our PAW files that hold 4f electrons in the core.", "r²SCAN can give a metal moments that are too large, or that the real one lacks, and can choose the wrong order."], "values": {"plasma_frequency_eV": 2.52, "rms_fermi_velocity_1e5_m_per_s": 2.04, "resistivity_times_mean_free_path_1e-16_ohm_m2": 18.1, "spin_polarisation_of_current_percent": 0}, "structure": {"cell": {"a": 8.27}, "sites": [["Tm", "8c", 0.25, 0.25, 0.25], ["Os", "2a", 0, 0, 0], ["Os", "12d", 0.25, 0, 0.5], ["Ge", "12e", 0.3109, 0, 0]], "relaxed_in": "r²SCAN", "starting_structure": "a calculated one from the Materials Project"}, "ground_state": {"method": "r²SCAN", "program": "our DFT code", "energy_above_hull_meV_per_atom": 8, "magnetic_order_without_4f_moments": "ferromagnetic", "kind_of_order_is_decided_in_this_method": false}, "notes_on_the_results": {"notes": ["The mean plasma frequency is 1.78 eV for the majority spin and 1.78 eV for the minority spin, which add in squares. In these sums the two spins have 0.36 and 0.60 states per eV and atom, with root-mean-square velocities of 2.35 and 1.83 × 10⁵ m/s. With one relaxation time, the current's spin polarisation is 0%."]}, "run_times": {"this_property": ["Our DFT code, r²SCAN single point with band energies, 7 runs (17 atoms, 7×7×7 k-mesh, spin-polarised): from 18 s (bands at 20 k-points) to 2.4 min (bands at 320 k-points) on 16 vCPUs, summing to 8.0 min.", "BoltzTraP2, band interpolation and Boltzmann transport, 4 runs (17 atoms, 20 bands): from 7 s (20 irreducible k-points) to 10 s (195 irreducible k-points) on 4 vCPUs (AMD EPYC), summing to 32 s.", "Together these used 2.2 vCPU-hours."]}}